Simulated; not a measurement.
{"formula": "MgS", "space_group": "F-43m", "property": "an insulator's quasiparticle gap, as photoemission measures it", "method": {"name": "G₀W₀, starting from the crystal as relaxed in r²SCAN", "program": "dft", "settings": {"start": "r²SCAN"}, "as_run": ["G₀W₀ from r²SCAN, by the DFT code, on the structure that r²SCAN relaxed in the DFT code, with the screening's full dependence on frequency and without spin–orbit coupling or phonons."], "by_quantity": ["band gap, least direct gap: G₀W₀ from r²SCAN"], "in_general": "One step of many-body perturbation theory corrects a starting functional's band edges for screened exchange and correlation. Excitons, phonons and spin–orbit coupling, which usually lower absorption edges, are left out. Started from r²SCAN it averaged 0.1 eV above 24 simple solids' measured gaps, and started from HSE06 0.3, scattering by 0.2. From r²SCAN, shallow filled d levels left gaps too narrow, by 1.4 eV in CuCl and 0.5 in ZnO, probably partly because our basis is incomplete. The DFT code calculates the quasiparticle levels. Our own scripts extrapolate them in plane waves and k-points, interpolate the corrections onto the crystal's denser bands, and for heavy atoms may estimate spin–orbit coupling from its effect in r²SCAN."}, "notes": ["G₀W₀ from r²SCAN, by the DFT code, on the structure that r²SCAN relaxed in the DFT code, with the screening's full dependence on frequency and without spin–orbit coupling or phonons."], "structure": {"cell": {"a": 5.663}, "sites": [["Mg", "4a", 0, 0, 0], ["S", "4c", 0.25, 0.25, 0.25]], "relaxed_in": "r²SCAN", "starting_structure": "a calculated one from the Open Quantum Materials Database"}, "values": {"band_gap_by_G₀W₀_from_r²SCAN_in_eV": 5.55, "least_direct_gap_by_G₀W₀_from_r²SCAN_in_eV": 5.55, "excess_of_the_least_direct_gap_over_the_band_gap_by_G₀W₀_from_r²SCAN_in_eV": 0}, "notes_on_the_results": {"notes": ["Band gap by G₀W₀: 5.55 eV, direct, at Γ.", "In r²SCAN, G₀W₀'s two edge states lie 4.14 eV apart. With bare exact exchange in place of r²SCAN's exchange and correlation they would lie 10.7 eV apart, so screening takes back 5.2 eV. The quasiparticles' weights Z are 0.79 at the top and 0.83 at the bottom.", "Convergence: 128 k-points, with the screening and the empty bands cut off at 100 eV, give an unconverged 5.33 eV. Extrapolating the mesh, from 64 and 128 points, changes that by +0.01 eV. Extrapolating the basis, by runs with harder PAW files and cutoffs of up to 600 eV on a coarser mesh, changes it by +0.21 eV. The numerical error is about ±0.05 eV, mostly from the basis."], "on_the_method": {"caveats": ["The numerical error is about ±0.05 eV, mostly from the basis."], "uncertainty_of_the_calculation": {"band gap": "0.05 eV"}}}, "run_times": {"this_calculation": ["G₀W₀@r²SCAN quasiparticle energies with their ground state, 6 runs (2 atoms): from 4 s (2×2×2 k-mesh, 111 bands, 100 eV screening cutoff) to 23 s (2×2×2 k-mesh, 1,523 bands, 600 eV screening cutoff) on 4 vCPUs (Intel Xeon), summing to 56 s.", "r²SCAN single point with band energies (2 atoms, 6×6×6 k-mesh, bands at 9 k-points): 5 s on 4 vCPUs (Intel Xeon Platinum 8259CL).", "Together these used 4.1 vCPU-minutes."]}}